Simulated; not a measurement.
{"formula": "Sc3MgRh2", "space_group": "P4/mmm", "property": "relaxed structure and formation energy", "method": {"name": "r²SCAN", "program": "dft", "known_error": "On alloys and other crystals with few anions or none in our tests, it missed measured formation enthalpies by 0.05 eV per atom and volumes by 1.5% on average. Its competing phases and elements may have used one too. Put on one zero, their energies agreed within 0.13 meV per atom in nine of ten, but about one magnetic run in fifty ended in another state."}, "notes": ["A learned potential took the relaxation's first steps, and DFT finished it. No distortion of lower symmetry was looked for, except any that an order of spins or orbitals brings, so the crystal may be unstable against one.", "The hull is built from a list of measured and predicted phases of these elements, in the same method. Most of those were relaxed by a learned potential and then loosely by DFT, which in a few left the potential's cell as it was.", "In our tests the cohesive energies of 22 transition metals missed by 0.4 eV per atom on average, and a compound carries its elements' errors in proportion.", "The states at the Fermi level are averaged over about 0.1 eV.", "A label such as Sc1 counts that element's sites, in the structure's order.", "The formation energy is relative to hcp Sc (ferromagnetic in r²SCAN, unlike the real metal; the moments lower that metal by about 40 meV per Sc atom), hcp Mg and fcc Rh.", "Our list of phases has no other structure of this formula, so none was compared."], "values": {"formation_energy_eV_per_atom": -0.726, "energy_above_hull_meV_per_atom": 4, "cohesive_energy_eV_per_atom": 4.84, "band_gap_eV": 0.0, "states_at_fermi_level_per_eV_per_atom": 0.5, "unenhanced_sommerfeld_coefficient_mJ_per_K2_per_mol_of_atoms": 1.18, "density_g_per_cm3": 5.36, "volume_Å3_per_atom": 18.84, "magnetic_order": "none", "dimensions_of_bonding": 3, "is_polar": false, "nearest_neighbours_Å": {"Sc–Rh": 2.75, "Sc–Mg": 3.19}, "neighbours": {"Sc1": "8 Rh at 2.82 Å and 6 Sc (2 at 3.17 and 4 at 3.24 Å)", "Sc2": "4 Rh at 2.75 Å, 5 Sc (1 at 3.17 and 4 at 3.24 Å) and 4 Mg at 3.19 Å", "Mg": "8 Sc at 3.19 Å and 4 Mg at 3.24 Å [cuboctahedron]", "Rh": "8 Sc (4 at 2.75 and 4 at 2.82 Å) and 5 Rh (4 at 3.24 and 1 at 3.29 Å)"}, "shortest_distances_of_other_pairs_Å": {"Mg–Rh": 3.74}, "lowest_mixture_of_other_formulas": [{"formula": "ScRh", "space_group": "Pm-3m", "share_of_atoms": 0.54, "formation_energy_eV_per_atom": -1.075, "structure_is_from": "the Materials Project"}, {"formula": "Sc11Rh4", "space_group": "Fm-3m", "share_of_atoms": 0.238, "formation_energy_eV_per_atom": -0.601, "structure_is_by_analogy": true}, {"formula": "ScMg3", "space_group": "P6_3/mmc", "share_of_atoms": 0.222, "formation_energy_eV_per_atom": -0.033, "structure_is_from": "the Materials Project"}], "energy_above_that_mixture_meV_per_atom": 4}, "structure": {"cell": {"a": 3.241, "c": 10.76}, "sites": [["Sc", "1a", 0, 0, 0], ["Sc", "2g", 0, 0, 0.2943], ["Mg", "1d", 0.5, 0.5, 0.5], ["Rh", "2h", 0.5, 0.5, 0.1528]], "relaxed_in": "r²SCAN", "before_relaxation": {"source": "a calculated one, made by putting other elements into a structure from the Materials Project or the Crystallography Open Database and relaxing it with the learned potential PET-OMat", "space_group": "P4/mmm", "cell": {"a": 3.247, "c": 10.86}, "sites": [["Sc", "1a", 0, 0, 0], ["Sc", "2g", 0, 0, 0.2958], ["Mg", "1d", 0.5, 0.5, 0.5], ["Rh", "2h", 0.5, 0.5, 0.1526]]}}, "notes_on_the_results": {"notes": ["The relaxed crystal is itself among the listed phases, one from Alexandria.", "No lower state came from starting with parallel or opposed spins."]}, "run_times": {"relaxation_and_ground_state": ["The learned potential PET-MAD, first guess at the structure, which DFT may not use (6 atoms): 11 s on 4 vCPUs (AMD EPYC).", "r²SCAN single point, 11 runs: from 8 s (6 atoms, 288 k-points, light settings) to 29 s (12 atoms, 144 k-points, spin-polarised, light settings) on 4 vCPUs (AMD EPYC), summing to 3.0 min.", "r²SCAN relaxation (6 atoms, 324 k-points, 5 steps): 12 s on 4 vCPUs (AMD EPYC).", "r²SCAN relaxation (6 atoms, 726 k-points, 4 steps): 8 s on 16 vCPUs (AMD EPYC).", "r²SCAN single point with band energies (6 atoms, 392 k-points, bands at 196 k-points): 16 s on 4 vCPUs (AMD EPYC).", "Together these used 17 vCPU-minutes."]}}